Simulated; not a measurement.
{"material": "GaN with Zn on 8.33% of the cation sites and Hf on 8.33% of the cation sites, stress-free", "series": ["Wurtzites with 4 Zn on cation sites and 4 Hf on cation sites, in a cell of 48 formula units, stress-free: the host changes", "GaN with 4 X on cation sites and 4 Hf on cation sites, in a cell of 48 formula units, stress-free: the element X changes", "GaN with 4 Zn on cation sites and 4 X on cation sites, in a cell of 48 formula units, stress-free: the element X changes", "GaN with n Zn on cation sites and n Hf on cation sites, in a cell of 48 formula units, stress-free: the number n changes"], "method": "Plane-wave PAW DFT in our DFT code, with static nuclei, in a neutral periodic cell of 48 formula units, Ga40Zn4Hf4N48. Structures were searched with the learned potential PET-MAD, which also proposed the steps, and relaxed on r²SCAN+rVV10's forces at the k-point (¼, ¼, ¼). Values in r²SCAN, PBEsol and LDA are each relaxed again in that functional, on its own lattice, and HSE06's are single points on the r²SCAN+rVV10 structures. Energies, gaps and charges are taken on four k-points that include Γ, after a search for lower electronic states, which also tries spin in the main method, and in the others if the gap is narrow. A gap is between the last filled and the first empty level there, a defect's included. The smooth cutoff is centred at 570 eV, or 510 eV in HSE06. The cell's size and c/a are free, and it keeps its hexagonal or cubic shape. The cations are in one fixed quasi-random arrangement. Coordinations are Hoppe's effective ones, with their weighted bond lengths. The layered structure is the wurtzite's own cell, relaxed with each column's mean buckling held at zero, so it needn't be a minimum. Rock salt and zinc blende have a quasi-random arrangement of their own. Two cells' levels are lined up by the mean electrostatic potential at their N atoms. There is no vibrational, surface or interface energy.", "known_errors": ["The checks against measurements give mean differences, for r²SCAN+rVV10 unless another method is named. Our marks were set beforehand. A value's is in brackets, and changes between compositions or stresses have to be within 50% of their size, with 80% going the right way.", "The lattice constant a, against AlScN and GaScN films: 0.8% off on 13 values (mark 1%); the changes are 31% off; 9 of 9 go the right way. This met our marks.", "The ratio c/a, against AlScN, AlBN, GaScN and ZnMgO films: 0.9% off on 20 values (mark 1.5%); the changes are 33% off; 12 of 12 go the right way. This met our marks.", "The HSE06 gap, against AlScN, AlBN, AlYN and ZnMgO films: 12% off on 13 values (mark 10%); the changes are 39% off; 7 of 8 go the right way. This missed our marks.", "The dopant's share past which rock salt is lower than wurtzite, against where it first appears in films: 33% off on 4 values (mark 25%). This missed our marks. It's 49% against 35 to 40% in AlScN, 37% against 58% in ZnMgO, and 19% against 30% in AlCrN.", "Other dopants weren't checked, nor the effects of vacancies or strain.", "VASP's r²SCAN+rVV10 differs by 1% on 7 energies (of 339 meV per formula unit on average).", "In undoped crystals, on 33 energies (of 350 meV per formula unit on average), the differences from the RPA are 3% for r²SCAN+rVV10, 5% for r²SCAN, 9% for PBEsol, 6% for LDA and 4% for HSE06.", "A doped cell's stress-free phases are searched twice, the second time harder. So a lower form may remain.", "Another quasi-random arrangement of the dopants changed 36 energies between phases by 5% on average, and 27 meV per formula unit at most."], "energy_over_the_wurtzite_phase_meV_per_formula_unit": {"layered hexagonal (held flat)": {"r²SCAN+rVV10": 363.3, "r²SCAN": 369.9, "PBEsol": 344.5, "LDA": 358.0, "HSE06": 363.7, "methods_agree_on_the_sign": "yes"}, "rock salt": {"r²SCAN+rVV10": 689.6, "r²SCAN": 745.6, "PBEsol": 663.8, "LDA": 677.8, "HSE06": 748.8, "methods_agree_on_the_sign": "yes"}, "zinc blende": {"r²SCAN+rVV10": 7.9, "r²SCAN": 8.3, "PBEsol": 5.4, "LDA": 3.9, "HSE06": 14.4, "methods_agree_on_the_sign": "yes"}}, "lowest_of_these": {"r²SCAN+rVV10": "wurtzite", "r²SCAN": "wurtzite", "PBEsol": "wurtzite", "LDA": "wurtzite", "HSE06": "wurtzite"}, "changes": {"from": "GaN, stress-free", "the layered hexagonal (held flat) phase's energy over the wurtzite phase's, in meV per formula unit": {"r²SCAN+rVV10": -126.9, "r²SCAN": -125.5, "PBEsol": -123.6, "LDA": -129.0, "HSE06": -126.0, "methods_agree_on_the_sign": "yes"}, "the rock salt phase's energy over the wurtzite phase's, in meV per formula unit": {"r²SCAN+rVV10": -201.7, "r²SCAN": -201.5, "PBEsol": -196.7, "LDA": -202.8, "HSE06": -206.3, "methods_agree_on_the_sign": "yes"}, "the zinc blende phase's energy over the wurtzite phase's, in meV per formula unit": {"r²SCAN+rVV10": -5.8, "r²SCAN": -5.7, "PBEsol": -6.2, "LDA": -6.9, "HSE06": -4.5, "methods_agree_on_the_sign": "yes"}, "the wurtzite phase's gap, in eV": {"r²SCAN+rVV10": -0.34, "r²SCAN": -0.33, "PBEsol": -0.31, "LDA": -0.34, "HSE06": -0.35, "methods_agree_on_the_sign": "yes"}, "the wurtzite phase's last filled and first empty levels, in eV": {"HSE06": [0.21, -0.15]}}, "phases": {"wurtzite": {"search": "PET-MAD relaxed 51 starts, of which 51 kept this phase, and r²SCAN+rVV10 refined 2.", "r²SCAN+rVV10": {"a_A": 3.22, "c_A": 5.191, "c_over_a": 1.612, "mean_u": 0.3798, "least_and_most_buckling_of_a_column_A": [0.48, 0.67], "volume_per_cation_site_A3": 23.3, "by_element": {"Ga": {"coordination": 4.0, "bond_A": 1.948, "bader_charge_e": 1.66}, "Zn": {"coordination": 4.0, "bond_A": 2.033, "bader_charge_e": 1.12}, "Hf": {"coordination": 4.0, "bond_A": 2.039, "bader_charge_e": 2.33}, "N": {"coordination": 4.0, "bond_A": 1.961, "bader_charge_e": -1.67}}}, "r²SCAN": {"a_A": 3.227, "c_A": 5.203}, "PBEsol": {"a_A": 3.224, "c_A": 5.2}, "LDA": {"a_A": 3.193, "c_A": 5.155}, "gap_eV": {"r²SCAN+rVV10": 2.03, "r²SCAN": 2.03, "PBEsol": 1.58, "LDA": 1.79, "HSE06": 2.91}}, "layered hexagonal (held flat)": {"r²SCAN+rVV10": {"a_A": 3.343, "c_A": 4.709, "c_over_a": 1.409, "mean_u": 0.5, "least_and_most_buckling_of_a_column_A": [0.0, 0.0], "volume_per_cation_site_A3": 22.78, "by_element": {"Ga": {"coordination": 3.6, "bond_A": 1.948, "bader_charge_e": 1.7}, "Zn": {"coordination": 3.4, "bond_A": 2.012, "bader_charge_e": 1.14}, "Hf": {"coordination": 4.4, "bond_A": 2.073, "bader_charge_e": 2.37}, "N": {"coordination": 3.6, "bond_A": 1.963, "bader_charge_e": -1.71}}}, "r²SCAN": {"a_A": 3.344, "c_A": 4.75}, "PBEsol": {"a_A": 3.347, "c_A": 4.723}, "LDA": {"a_A": 3.318, "c_A": 4.673}, "gap_eV": {"r²SCAN+rVV10": 1.71, "r²SCAN": 1.68, "PBEsol": 1.25, "LDA": 1.49, "HSE06": 2.51}, "last_filled_and_first_empty_levels'_shifts_from_the_wurtzite_phase_eV": {"HSE06": [0.36, -0.03]}}, "rock salt": {"search": "PET-MAD relaxed 51 starts, of which 51 kept this phase, and r²SCAN+rVV10 refined 2.", "r²SCAN+rVV10": {"a_A": 4.258, "volume_per_cation_site_A3": 19.3, "by_element": {"Ga": {"coordination": 5.9, "bond_A": 2.112, "bader_charge_e": 1.74}, "Hf": {"coordination": 5.9, "bond_A": 2.169, "bader_charge_e": 2.44}, "Zn": {"coordination": 5.9, "bond_A": 2.193, "bader_charge_e": 1.2}, "N": {"coordination": 5.9, "bond_A": 2.123, "bader_charge_e": -1.76}}}, "r²SCAN": {"a_A": 4.268}, "PBEsol": {"a_A": 4.266}, "LDA": {"a_A": 4.228}, "gap_eV": {"r²SCAN+rVV10": 1.31, "r²SCAN": 1.3, "PBEsol": 0.74, "LDA": 0.76, "HSE06": 2.13}, "last_filled_and_first_empty_levels'_shifts_from_the_wurtzite_phase_eV": {"HSE06": [0.03, -0.74]}}, "zinc blende": {"search": "PET-MAD relaxed 51 starts, of which 51 kept this phase, and r²SCAN+rVV10 refined 2.", "r²SCAN+rVV10": {"a_A": 4.534, "volume_per_cation_site_A3": 23.3, "by_element": {"Ga": {"coordination": 4.0, "bond_A": 1.949, "bader_charge_e": 1.65}, "Hf": {"coordination": 4.0, "bond_A": 2.035, "bader_charge_e": 2.31}, "Zn": {"coordination": 4.0, "bond_A": 2.027, "bader_charge_e": 1.1}, "N": {"coordination": 4.0, "bond_A": 1.961, "bader_charge_e": -1.66}}}, "r²SCAN": {"a_A": 4.544}, "PBEsol": {"a_A": 4.54}, "LDA": {"a_A": 4.498}, "gap_eV": {"r²SCAN+rVV10": 1.69, "r²SCAN": 1.69, "PBEsol": 1.28, "LDA": 1.48, "HSE06": 2.59}, "last_filled_and_first_empty_levels'_shifts_from_the_wurtzite_phase_eV": {"HSE06": [0.15, -0.16]}}}, "r²SCAN+rVV10_structure_of_the_wurtzite_phase": {"cell_A": [[9.66, 0.0, 0.0], [0.0, 11.154, 0.0], [0.0, 0.0, 10.382]], "fractional_positions": {"Ga": "0.9987 0.9994 0.9981; 0.1666 0.2470 0.9986; 0.0021 0.1622 0.2513; 0.1657 0.4090 0.2502; 0.0005 0.9990 0.5020; 0.1662 0.2438 0.5028; 0.0001 0.1656 0.7500; 0.1659 0.4138 0.7517; 0.0037 0.5018 0.9950; 0.1620 0.7545 0.9938; 0.0011 0.6716 0.2540; 0.1643 0.9239 0.2526; 0.9982 0.5007 0.5067; 0.1628 0.7580 0.5050; 0.0012 0.6681 0.7487; 0.1674 0.9188 0.7496; 0.3341 0.0000 0.9977; 0.5014 0.2479 0.9979; 0.3326 0.1660 0.2512; 0.4993 0.4048 0.2501; 0.5014 0.2423 0.5035; 0.3348 0.1642 0.7499; 0.3336 0.4947 0.9961; 0.4996 0.7554 0.9891; 0.5003 0.9285 0.2538; 0.5011 0.7589 0.5078; 0.4986 0.9193 0.7500; 0.8318 0.2448 0.9941; 0.6656 0.1602 0.2513; 0.6675 0.9988 0.5020; 0.8335 0.2453 0.5051; 0.6646 0.1656 0.7508; 0.8331 0.4161 0.7526; 0.6624 0.4985 0.9895; 0.8368 0.7536 0.9936; 0.8349 0.9231 0.2518; 0.6704 0.4984 0.5098; 0.8361 0.7529 0.5057; 0.6670 0.6681 0.7493; 0.8338 0.9183 0.7513", "Zn": "0.3326 0.0017 0.5025; 0.5001 0.4124 0.7516; 0.3321 0.6690 0.7563; 0.6668 0.9999 0.9988", "Hf": "0.3285 0.6700 0.2327; 0.3343 0.4992 0.5009; 0.8362 0.4128 0.2452; 0.6684 0.6723 0.2479", "N": "0.9995 0.0016 0.1874; 0.1641 0.2474 0.1879; 0.9988 0.1655 0.4392; 0.1577 0.4130 0.4384; 0.9994 0.0015 0.6890; 0.1658 0.2485 0.6902; 0.0002 0.1661 0.9384; 0.1659 0.4142 0.9407; 0.0088 0.5054 0.1871; 0.1546 0.7592 0.1858; 0.9994 0.6651 0.4409; 0.1599 0.9164 0.4364; 0.9998 0.4994 0.6927; 0.1611 0.7540 0.6895; 0.0003 0.6658 0.9377; 0.1656 0.9186 0.9394; 0.3317 0.0015 0.1884; 0.5019 0.2441 0.1886; 0.3328 0.1748 0.4356; 0.5115 0.4123 0.4381; 0.3319 0.9998 0.6951; 0.4999 0.2425 0.6872; 0.3329 0.1673 0.9403; 0.4983 0.4151 0.9468; 0.3332 0.4887 0.1951; 0.5013 0.7625 0.1841; 0.3331 0.6753 0.4333; 0.5061 0.9162 0.4380; 0.3258 0.4980 0.6907; 0.5047 0.7524 0.6914; 0.3307 0.6648 0.9625; 0.4944 0.9163 0.9363; 0.6685 0.9989 0.1942; 0.8342 0.2408 0.1863; 0.6695 0.1655 0.4394; 0.8348 0.4151 0.4421; 0.6686 0.9997 0.6892; 0.8339 0.2506 0.6913; 0.6662 0.1719 0.9362; 0.8349 0.4170 0.9453; 0.6598 0.4979 0.1857; 0.8417 0.7553 0.1861; 0.6678 0.6657 0.4440; 0.8346 0.9157 0.4400; 0.6731 0.5028 0.6929; 0.8344 0.7507 0.6912; 0.6675 0.6673 0.9426; 0.8395 0.9147 0.9365"}}, "run_times": ["one phase's search with PET-MAD, and its r²SCAN+rVV10 relaxations in our DFT code, 2 runs (96 atoms): 149 to 224 s each on 4 vCPUs (AMD EPYC).", "one phase's search with PET-MAD, and its r²SCAN+rVV10 relaxations in our DFT code, 4 runs (96 atoms): 111 to 219 s each on 8 vCPUs (AMD EPYC).", "one route's r²SCAN+rVV10 relaxations and elastic bands in our DFT code, with starts and steps from PET-MAD (96 atoms): 778 s on 8 vCPUs (AMD EPYC).", "r²SCAN+rVV10 single points in our DFT code, with a search for lower electronic states and Bader charges (96 atoms): 599 s on 16 vCPUs (AMD EPYC).", "the phases, bands and saddle relaxed again in r²SCAN, in our DFT code, with steps from PET-MAD (96 atoms): 738 s on 8 vCPUs (AMD EPYC).", "r²SCAN single points in our DFT code, with a search for lower electronic states (96 atoms): 247 s on 16 vCPUs (AMD EPYC).", "the phases, bands and saddle relaxed again in PBEsol, in our DFT code, with steps from PET-MAD (96 atoms): 533 s on 8 vCPUs (AMD EPYC).", "PBEsol single points in our DFT code, with a search for lower electronic states (96 atoms): 73 s on 16 vCPUs (AMD EPYC).", "the phases, bands and saddle relaxed again in LDA, in our DFT code, with steps from PET-MAD (96 atoms): 576 s on 8 vCPUs (Intel Xeon).", "LDA single points in our DFT code, with a search for lower electronic states (96 atoms): 91 s on 16 vCPUs (AMD EPYC).", "HSE06 single points in our DFT code, with a search for lower electronic states (96 atoms): 80 s on one H200."]}